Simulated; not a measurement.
{"formula": "Te2I2Br2", "space_group": "P1", "property": "effective masses", "method": {"name": "r²SCAN+rVV10 without spin–orbit coupling or phonons, as the bare bands' conductivity masses, averaged over each edge's carriers at 300 K", "program": "The DFT code and BoltzTraP2 26.3.1", "known_error": "In our tests against HSE06 with spin–orbit coupling, r²SCAN's mean masses were 8% off for the electrons of 12 semiconductors and 13% off for the holes of nine, which were mostly too light."}, "notes": ["A carrier's mass is the harmonic mean over directions.", "The distance to the next band is the least at one k-point, among the states within 0.1 eV of the edge.", "Spin–orbit coupling on its heavy atoms can change the masses markedly.", "Coordinates of k are in the reciprocal axes of the conventional cell.", "The remaining notes are on the crystal's structure and ground state.", "The gap of a halide in r²SCAN+rVV10 is typically 25 to 35% too narrow, by our tests.", "With spin–orbit coupling a gap in r²SCAN+rVV10 is usually too narrow, so it needn't be nearer the real one than the gap without."], "caution": "The crystal's structure or ground state is in some doubt; see the notes after the results.", "structure": {"cell": {"a": 4.241, "b": 7.248, "c": 7.817, "alpha": 76.83, "beta": 90.98, "gamma": 72.98}, "sites": [["Te", "1a", 0, 0, 0], ["Te", "1a", 0.2532, 0.3389, 0.904], ["I", "1a", -0.1995, 0.6018, 0.6358], ["I", "1a", 0.9092, 0.5326, 0.1597], ["Br", "1a", 0.2509, 0.9541, 0.3188], ["Br", "1a", 0.613, 0.1311, 0.6634]], "relaxed_in": "r²SCAN+rVV10", "starting_structure": "a calculated one from the Open Quantum Materials Database"}, "values": {"electron_mass_mₑ": 0.55, "electron_masses_by_direction_mₑ": {"at 16° from [1−11]": 0.25, "at 10° from [110]": 1.1, "at 19° from [10−1]": 2.2}, "electron_density_of_states_mass_mₑ": 0.78, "effective_density_of_conduction_states_at_300_K_per_cm3": 1.7e+19, "conduction_bottom_at": "zone-boundary point k = (0.5, 0, 0)", "distance_to_the_next_conduction_band_eV": 0.45, "hole_mass_mₑ": 1.1, "hole_masses_by_direction_mₑ": {"at 32° from [1−11]": 0.5, "at 15° from [10−1]": 2.0, "at 18° from b": 5.7}, "hole_density_of_states_mass_mₑ": 2.6, "effective_density_of_valence_states_at_300_K_per_cm3": 1.1e+20, "valence_top_at": "near k = (0.15, 0.04, −0.32)", "distance_to_the_next_valence_band_eV": 0.28}, "ground_state": {"method": "r²SCAN+rVV10", "program": "dft", "energy_above_hull_meV_per_atom": 63, "magnetic_order": "none"}, "notes_on_the_results": {"notes": ["The remaining notes are on the crystal's structure and ground state.", "The crystal's relaxation moved far from the starting structure."]}, "run_times": {"this_property": ["r²SCAN+rVV10 single point with band energies, 5 runs (6 atoms, 48 k-points): from 8 s (bands at 291 k-points) to 19 s (bands at 320 k-points) on 16 vCPUs, summing to 62 s.", "r²SCAN+rVV10 single point with band energies (6 atoms, 48 k-points, bands at 1 k-point): 6 s on 4 vCPUs (Intel Xeon).", "BoltzTraP2, band interpolation and Boltzmann transport (6 atoms, 4 bands, 643 irreducible k-points): 11 s on 4 vCPUs (Intel Xeon).", "Together these used 18 vCPU-minutes."]}}